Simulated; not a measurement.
{"formula": "TiNb4S8", "space_group": "P6_3/mmc", "property": "a calculation that gave no result", "of": {"calculation": "the vibrations' shifts with pressure"}, "method": {"name": "the vibrations' shifts with pressure, for the crystal as relaxed in r²SCAN", "program": "dft"}, "notes": ["The remaining notes are on the crystal's structure and ground state.", "Without a U, r²SCAN can turn an insulating sulfide or selenide with moments into a metal, as r²SCAN did GaV₄S₈ in our tests, though most such metals had no gap in HSE06 either."], "caution": "The crystal's structure or ground state is in some doubt; see the notes after the results.", "structure": {"cell": {"a": 6.681, "c": 12.318}, "sites": [["Ti", "2a", 0, 0, 0], ["Nb", "2b", 0, 0, 0.25], ["Nb", "6h", 0.4946, 0.9892, 0.25], ["S", "4f", "1/3", "2/3", 0.1214], ["S", "12k", 0.1666, 0.3332, 0.6224]], "relaxed_in": "r²SCAN", "starting_structure": "a calculated one from the Materials Project"}, "ground_state": {"method": "r²SCAN", "program": "dft", "energy_above_hull_meV_per_atom": 0, "magnetic_order": "ferromagnetic"}, "notes_on_the_results": {"notes": ["The force constants of the relaxed, squeezed and stretched cells couldn't all be had. The electrons, or their response, did not reach self-consistency.", "The remaining notes are on the crystal's structure and ground state.", "DFT often gives a metal weak moments that the real one lacks, so this one's may not be real."]}, "run_times": {"this_calculation": ["r²SCAN relaxation in a fixed cell, 7 runs (52 atoms, 90 k-points, spin-polarised): from 2.6 min (3 steps) to 5.2 min (5 steps) on 16 vCPUs (AMD EPYC), summing to 27 min.", "r²SCAN finite-difference Γ-point phonons with their ground state, with its SCF unconverged, 2 runs (52 atoms, 90 k-points, spin-polarised): 27 min to 2.5 h each on 16 vCPUs (AMD EPYC).", "Together these used 54 vCPU-hours."]}}